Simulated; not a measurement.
{"formula": "Na2PaTiS4", "space_group": "P2/m", "property": "relaxed structure and formation energy", "method": {"name": "r²SCAN", "program": "dft", "known_error": "On compounds of Pa to Cm in our tests, with or without rVV10, it missed over 50 measured formation enthalpies by 0.07 to 0.08 eV per atom and 147 volumes by 2.2% on average. Its competing phases and elements may have used any of our builds. Put on one zero, their energies agreed within 0.13 meV per atom in nine of ten, but about one magnetic run in fifty ended in another state."}, "notes": ["A learned potential took the relaxation's first steps, and DFT finished it. No distortion of lower symmetry was looked for, except any that an order of spins or orbitals brings, so the crystal may be unstable against one.", "The values with spin–orbit coupling rest on a further run, with no atom moved and the spins started along c. All the others leave it out. With Pa to Cm we haven't tested the coupling's effect on the formation energy against measurement, and it can differ much between functionals and between programs.", "The hull is built from a list of measured and predicted phases of these elements, in the same method. Most of those were relaxed by a learned potential and then loosely by DFT, which in a few left the potential's cell as it was.", "In our tests the cohesive energies of 22 transition metals missed by 0.4 eV per atom on average, and a compound carries its elements' errors in proportion.", "In our tests the cohesive energies of Th to Cm missed by up to 1 eV per atom.", "A label such as Na1 counts that element's sites, in the structure's order.", "Our list of phases has no other structure of this formula, so none was compared.", "Few compounds of Pa have been made, so a missing competing phase is likelier than usual.", "A partly filled 5f shell has several states in r²SCAN, and a calculation can end in one that is up to 0.1 eV per atom above the lowest, with another gap and another ranking of the magnetic orders.", "The moments on protactinium are the spins alone, without the orbital moment, which opposes the spin and is usually as large or larger. The real moments on protactinium, and their order, may be quite different, or they may vanish.", "Protactinium has no stable isotope, so this crystal is radioactive.", "r²SCAN can give a metal moments that are too large, or that the real one lacks, and can choose the wrong order."], "caution": "Some of these results are doubtful; see the notes after them.", "structure": {"cell": {"a": 6.509, "b": 3.82, "c": 7.091, "beta": 107.96}, "sites": [["Na", "1a", 0, 0, 0], ["Na", "1e", 0.5, 0.5, 0], ["Pa", "1f", 0, 0.5, 0.5], ["Ti", "1g", 0.5, 0, 0.5], ["S", "2m", 0.2572, 0, 0.7327], ["S", "2n", 0.2735, 0.5, 0.2813]], "relaxed_in": "r²SCAN", "before_relaxation": {"source": "a calculated one from the Alexandria database", "space_group": "P2/m", "cell": {"a": 6.438, "b": 3.833, "c": 7.156, "beta": 107.86}, "sites": [["Na", "1a", 0, 0, 0], ["Na", "1e", 0.5, 0.5, 0], ["Pa", "1f", 0, 0.5, 0.5], ["Ti", "1g", 0.5, 0, 0.5], ["S", "2m", 0.2585, 0, 0.7293], ["S", "2n", 0.275, 0.5, 0.2827]]}}, "values": {"formation_energy_eV_per_atom": -1.686, "energy_above_hull_meV_per_atom": 46, "cohesive_energy_eV_per_atom": 4.81, "band_gap_eV": 0.0, "states_at_fermi_level_per_eV_per_atom": 0.04, "unenhanced_sommerfeld_coefficient_mJ_per_K2_per_mol_of_atoms": 0.1, "density_g_per_cm3": 4.49, "volume_Å3_per_atom": 20.96, "magnetic_order": "antiferromagnetic", "kind_of_order_is_decided_in_this_method": false, "net_moment_μB_per_formula_unit": 0.0, "formation_energy_with_spin_orbit_eV_per_atom": -1.687, "band_gap_with_spin_orbit_eV": 0.0, "states_at_fermi_level_with_spin_orbit_per_eV_per_atom": 0.04, "dimensions_of_bonding": 3, "is_polar": false, "nearest_neighbours_Å": {"Ti–S": 2.61, "Pa–S": 2.7, "Na–S": 2.81}, "neighbours": {"Na1": "6 S (2 at 2.89 and 4 at 2.93 Å) [NaS₆ octahedron, angles 81 to 99°]", "Na2": "6 S (4 at 2.81 and 2 at 2.82 Å) [NaS₆ octahedron, angles 80 to 100°]", "Pa": "6 S (2 at 2.70 and 4 at 2.73 Å) [PaS₆ octahedron]", "Ti": "6 S at 2.61 Å [TiS₆ octahedron, angles 86 to 94°]", "S1": "1 Ti at 2.61 Å, 2 Pa at 2.73 Å and 3 Na (2 at 2.81 and 1 at 2.89 Å)", "S2": "2 Ti at 2.61 Å, 1 Pa at 2.70 Å and 3 Na (1 at 2.82 and 2 at 2.93 Å)"}, "shortest_distances_of_other_pairs_Å": {"Na–Na": 3.77, "Pa–Ti": 3.77, "Pa–Pa": 3.82, "Ti–Ti": 3.82}, "lowest_mixture_of_other_formulas": [{"formula": "Na2PaS3", "space_group": "C2/m", "share_of_atoms": 0.75, "formation_energy_eV_per_atom": -1.759, "structure_is_by_analogy": true}, {"formula": "TiS", "space_group": "P-6m2", "share_of_atoms": 0.25, "formation_energy_eV_per_atom": -1.651, "structure_is_from": "the Materials Project"}], "energy_above_that_mixture_meV_per_atom": 46}, "notes_on_the_results": {"notes": ["The states at the Fermi level are averaged over about 0.1 eV. Its bands overlap so little that this average may be what gives it most of them, so they and the Sommerfeld coefficient are only rough.", "Through its 6 S, Na1 shares edges with 6 Na, 4 Pa and 2 Ti, and corners with 6 Ti. Through its 6 S, Na2 shares edges with 6 Na, 2 Pa and 4 Ti, and corners with 6 Pa. Through its 6 S, Pa shares edges with 6 Na, 2 Pa and 4 Ti, and corners with 6 Na. Through its 6 S, Ti shares edges with 6 Na, 4 Pa and 2 Ti, and corners with 6 Na.", "The formation energy is relative to bcc Na, tetragonal Pa, ω-Ti (lower in r²SCAN than its usual form) and orthorhombic S₈.", "The magnetic order is undecided, since the lowest states are too close to rank with confidence.", "Any gap is under 0.05 eV, as the valence and conduction bands touch or nearly do. r²SCAN puts the filled 5f levels of protactinium too high and the empty ones too low, which can close a gap.", "With spin–orbit coupling any gap is at most 0.02 eV.", "Its bands, in r²SCAN, touch or overlap only slightly, and that functional can close a real gap."]}, "run_times": {"relaxation_and_ground_state": ["The learned potential PET-MAD, first guess at the structure, which DFT may not use (8 atoms): 12 s on 4 vCPUs (AMD EPYC).", "r²SCAN single point, 8 runs (8 atoms): from 9 s (200 k-points, light settings) to 24 s (210 k-points, spin-polarised, light settings) on 4 vCPUs (Intel Xeon), summing to 2.5 min.", "r²SCAN single point, 13 runs (spin-polarised): from 8 s (8 atoms, 240 k-points, light settings) to 62 s (16 atoms, 264 k-points) on 16 vCPUs (Intel Xeon), summing to 4.2 min.", "r²SCAN relaxation (8 atoms, 240 k-points, spin-polarised, 6 steps): 24 s on 16 vCPUs (Intel Xeon).", "r²SCAN single point with band energies, 3 runs (16 atoms, 264 k-points, spin-polarised): from 16 s (bands at 30 k-points) to 51 s (bands at 220 k-points) on 16 vCPUs, summing to 1.7 min.", "r²SCAN single point with density of states (16 atoms, 70 k-points, 560-point k-mesh for the density of states, spin-polarised): 56 s on 16 vCPUs (Intel Xeon).", "r²SCAN+SOC single point with density of states (16 atoms, 70 k-points, 560-point k-mesh for the density of states): 3.0 min on 16 vCPUs (AMD EPYC).", "r²SCAN+SOC single point with band energies (16 atoms, 70 k-points, bands at 15 k-points): 57 s on 16 vCPUs (Intel Xeon).", "Together these used 3.2 vCPU-hours."]}}